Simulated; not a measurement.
{"formula": "Ba2YCu3O7", "space_group": "Pmmm", "property": "the optical frequencies, with the atoms that move in each", "method": {"name": "lattice dynamics at Γ, starting from the crystal as relaxed in PBE+D3", "program": "our DFT code", "run_in": "PBE+D3", "as_run": ["Our DFT code calculated the vibrations at Γ by perturbation theory in PBE+D3, for the relaxed crystal."], "in_general": "The harmonic frequencies at the zone centre of the primitive cell are calculated in the ground state's own method and magnetic order, for a metal or an insulator. They leave out the longitudinal shift, anharmonicity and the rest of the zone, so they can't show that a crystal is stable. Against 15 or more crystals' measurements, r²SCAN's and HSE06's highest frequency was typically 2 or 3% off, more if soft. Our DFT code gives the force constants, or VASP the forces on displaced atoms, from which our own scripts take them. The scripts impose the crystal's symmetry and the acoustic sum rule, and find the modes."}, "notes": ["Our DFT code calculated the vibrations at Γ by perturbation theory in PBE+D3, for the relaxed crystal."], "structure": {"cell": {"a": 3.804, "b": 3.896, "c": 11.616}, "sites": [["Ba", "2q", 0, 0, 0.3191], ["Y", "1a", 0, 0, 0], ["Cu", "1h", 0.5, 0.5, 0.5], ["Cu", "2t", 0.5, 0.5, 0.1477], ["O", "1d", 0.5, 0, 0.5], ["O", "2r", 0, 0.5, 0.1209], ["O", "2s", 0.5, 0, 0.1227], ["O", "2t", 0.5, 0.5, 0.3388]], "relaxed_in": "PBE+D3", "starting_structure": "a measured one from the Crystallography Open Database"}, "values": {"lowest_optical_vibration_at_Γ_in_cm⁻¹": 60, "highest_vibration_at_Γ_without_the_longitudinal_shift_in_cm⁻¹": 576}, "notes_on_the_results": {"notes": ["Optical vibrations at Γ in cm⁻¹, each with the element that has the largest share of its kinetic energy: 60 (82% Ba), 73 (32% Y), 75 (85% Ba), 76 (31% Y), 95 (95% O), 112 (44% Cu), 114 (79% Ba), 132 (66% Cu), 132 (67% Cu), 136 (67% Cu), 143 (79% Cu), 148 (46% Cu), 149 (54% Cu), 167 (53% Y), 172 (53% Y), 185 (56% Y), 201 (92% O), 213 (99% O), 222 (82% O), 258 (81% O), 282 (97% O), 314 (78% O), 327 (82% O), 332 (80% O), 338 (100% O), 341 (85% O), 347 (85% O), 366 (90% O), 396 (99% O), 457 (100% O), 473 (89% O), 511 (90% O), 516 (90% O), 531 (74% O), 571 (86% O), 576 (87% O).", "Each element's frequency in cm⁻¹, if one of its atoms moved in every primitive cell, all in step, with the other atoms held, as a root mean square over sites and directions: Ba 99, Y 161, Cu 229 and O 365. That leaves out the forces between an atom and its own copies, the nearest 3.8 Å away, so an atom that moved alone could be far faster. The root mean square of all the frequencies at Γ, with the three acoustic ones as zero, is 295 cm⁻¹."]}, "run_times": {"this_calculation": ["Our DFT code, PBE+D3 DFPT Γ-point phonons with their ground state (13 atoms, 486 k-points): 12 min on 16 vCPUs (AMD EPYC)."]}}